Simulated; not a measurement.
{"formula": "Dy2OS2", "space_group": "Pnma", "property": "point defect", "of": {"defect": "Cl on S's site", "site": ["S", "4c", 0.3187, 0.25, 0.5454]}, "method": {"name": "r²SCAN supercell at one k-point, searched from several starting structures in PBEsol, corrected for its size, and set against HSE06's band edges", "program": "VASP 6.6.1, with our DFT code for the band edges and the permittivity, and pydefect 0.10.1 for the correction"}, "notes": ["Charges from +1 to −1 were calculated, in a supercell of 80 atoms whose images lie 10.1 Å apart. There, at one mean-value k-point, away from Γ, VASP relaxed eleven defect structures with PBEsol, and then, with r²SCAN, the best at each charge that the defect held. A relaxation stops, often at its first step in the second functional, once it is predicted to gain under 4 meV more in the first or 8 meV in the second, and that gain is counted. One that runs out of steps may have up to 50 meV left. The size correction (after Kumagai and Oba) uses a static permittivity of 15.3 to 18.1 by axis. Of two sites it is on the one that is lowest at a charge of +1, by 0.01 eV in PBEsol. Its other charges were started only there, and on another site its levels may differ.", "Aligned by the mean electrostatic potential, HSE06's valence-band top lies 0.41 eV below r²SCAN's, and its conduction-band bottom 0.14 eV above r²SCAN's, whose gap is 2.58 eV with the supercell's settings. The 4f electrons of Dy are held in the core, so any band edge, level or trapping that they would bring is left out. Unless it is said below, a deep level stays put while those edges move, so its depth changes by that edge's shift.", "The remaining notes are on the crystal's structure and ground state.", "Dy is calculated as trivalent, with its 4f electrons held in the core, so their moment and levels are left out. Its PAW file is pslibrary's, regenerated with an added f projector that was set by agreement with VASP.", "The gap in r²SCAN is usually too narrow, but the 4f levels that are left out, above all Pr's and Tb's, can really lie inside a wide gap, and make the real one narrower still."], "caution": "Some of these results are doubtful; see the notes after them.", "values": {"host_band_gap_eV": 3.13, "stable_charges": [1, 0], "further_charges_may_be_stable": true, "transition_levels": [{"charges": "+1/0", "above_valence_band_eV": null, "below_conduction_band_eV": null}], "formation_energy_with_fermi_level_at_valence_band_top_eV": {"+1": -2.1, "0": null}, "formation_energy_with_fermi_level_in_mid_gap_eV": -0.53, "growth_for_these_energies": {"favours_the_defect": "most", "chemical_potentials_from_elements_at_0_K_eV": {"Cl": -2.86, "S": -2.63}, "in_equilibrium_with": ["the phases into which the crystal would decompose, in its place", "solid Dy₂S₃ (structure by analogy)", "solid Dy₅S₇ from the Materials Project", "solid DySCl from the Materials Project"]}, "unpaired_electrons": {"+1": 0, "0": 1}}, "structure": {"cell": {"a": 15.536, "b": 3.796, "c": 6.727}, "sites": [["Dy", "4c", 0.0408, 0.25, 0.2054], ["Dy", "4c", 0.1645, 0.25, 0.7557], ["O", "4c", 0.0307, 0.25, 0.8689], ["S", "4c", 0.3187, 0.25, 0.5454], ["S", "4c", 0.4004, 0.25, 0.0133]], "relaxed_in": "r²SCAN", "starting_structure": "a measured one from the Crystallography Open Database"}, "ground_state": {"method": "r²SCAN", "program": "our DFT code", "energy_above_hull_meV_per_atom": 12, "magnetic_order_without_4f_moments": "none"}, "notes_on_the_results": {"notes": ["It isn't known whether the defect can turn negative.", "At a charge of +1, it has 5 Dy at 2.81 to 3.27 Å and 2 O at 3.26 Å, where S had 5 Dy at 2.73 to 3.09 Å and 2 O at 3.24 Å. At a charge of 0 the defect has the localised electron. 33% of its orbital is on one Dy, with 35% in all on two more Dy nearby. The first Dy's bond to O, of 2.21 Å, hardly changes, and its 5 bonds to S, of 2.71 to 2.77 Å, lengthen by between 0.01 and 0.05 Å.", "The competing phases have Dy only as trivalent, so a real phase with another valence could raise the defect's least cost. These energies put the crystal 12 meV per atom above its competing phases of other formulas, which is within the functional's error, so it is taken as level with them, which narrows the chemical potentials' range or fixes them.", "At a charge of −1 the extra electrons spread widely from each of the search's usual starting structures that settled in PBEsol, whose conduction band lies too low. So four distorted starting structures were relaxed again at a k-point where that band lies 0.08 eV higher. None gave a settled structure with those electrons localised in the gap. A DX centre isn't ruled out.", "These further numbers aren't settled. The distortion that traps the electron costs 0.36 eV, so that its light would peak at 2.72 eV.", "At a charge of 0 the electron is loosely trapped. In our tests such ones came out up to 1.1 eV deeper than in HSE06, so that charge's energy and levels aren't settled.", "These numbers aren't settled, and are only for information. With the Fermi level at the valence-band top, the formation energy came out at 0.98 eV at a charge of 0. A localised carrier's energy is from an orbital of the distorted cell without it, and moves with its band edge from r²SCAN to HSE06. Counted from the valence-band top, the runs put the level (+1/0) at 3.08 eV.", "Cl₂ and O₂ are taken as no richer than at 1000 K and 1 bar, and all else is at 0 K. With the Fermi level less than 2.10 eV above the valence-band top its energy is below zero, so it would form until it had pushed the Fermi level back.", "Only the nearest neighbours are listed, so longer bonds may be left out. HSE06 often makes so wide a gap too narrow, by a few tenths of an eV or, in the widest, by over 2 eV, so levels may lie further from one edge or both than is given, and one just inside the true gap may be missed. The edges' error also passes into the formation energies of charged states, and of those with a shallow or localised carrier.", "Another form of this crystal is 3 meV per atom lower, so this one may be unstable to a distortion that this supercell can't hold."], "on_the_method": {"known_error": "Twenty donors' levels were 0.15 eV from measured ones on average, but the seven deeper than 0.1 eV were 0.4 off and the worst 1.4; formation energies were 0.5 eV off for Schottky and Frenkel pairs, nearly all in halides, and a like calculation of neutral oxygen vacancies was 0.8 eV off."}}, "run_times": {"this_property": ["Our DFT code, r²SCAN single point (20 atoms, 24 k-points): 19 s on 4 vCPUs (Intel Xeon).", "Our DFT code, HSE06 single point (20 atoms, 24 k-points): 2.0 min on 16 vCPUs (AMD EPYC).", "Our DFT code, r²SCAN single point with band energies (20 atoms, 64 k-points, bands at 4 k-points): 28 s on 4 vCPUs (Intel Xeon).", "Our DFT code, r²SCAN DFPT Γ-point phonons, permittivity and Born charges with their ground state (20 atoms, 40 k-points, 384-point k-mesh for the field's response in a reduced basis): 12 min on 16 vCPUs (AMD EPYC).", "pydefect, finite-size charge corrections, 17 runs: 1 to 5 s each on 4 vCPUs, summing to 40 s.", "Its runs, timed or not, include those on the perfect crystal, and any on an element, but not those behind its hull of competing phases."]}}